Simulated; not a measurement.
{"formula": "V2Pd8Sn", "space_group": "C2/m", "property": "orbital make-up of the electronic states", "method": {"name": "r²SCAN, with Löwdin's projections of the states", "program": "our DFT code", "known_error": "In our tests on 61 crystals, our DFT code and VASP agreed within 0.05 eV on a centre and 1 point on a share nine times in ten, but another choice of orbitals often changes a share by 10 to 60% of itself, and typically moves a centre by 0.1 eV, or by 0.3 for an early metal's d and 0.7 for a metal's p."}, "notes": ["Our DFT code projects the states on free atoms' orbitals, made orthogonal by Löwdin's method, and our own script averages over energy, so counts and shares are approximate.", "A shell's centre is the mean energy of the middle 80% of its filled states, over all its element's atoms, and its marks are the means around their 10% and 90% points. Its count includes its share of the bonds, so a formally empty shell has one too.", "Energies are from the Fermi level, and states are counted down to −12 eV, or −17 for V 3d, Sn 5s and Sn 5p. A shell may have gaps between its marks, so its centre is a mean and needn't be a level. Weight in a distant band can pull a mark far out, and the centre too.", "Densities of states are of both spins, and are converged to about 5%, except beside narrow peaks and in dips. Those at the Fermi level are averaged over about 0.1 eV, so beside a steep edge they take in its tail.", "The rest of the states lies in shells that aren't named, such as most elements' outer s, or in no orbital, as between the atoms. Most metals' empty p shells aren't projected on, so their neighbours' counts and shares take in part of that weight.", "These states are calculated without spin–orbit coupling, which would split Sn 5p.", "The remaining notes are on the crystal's structure and ground state.", "A non-collinear magnetic order, of which none was calculated, may be lower.", "r²SCAN can give a metal moments that are too large, or that the real one lacks, and can choose the wrong order."], "values": {"filled_shells": {"V 3d": {"electrons_per_atom": 3.7, "centre_eV": -1.82, "lower_mark_eV": -4.5, "upper_mark_eV": -0.2}, "Pd 4d": {"electrons_per_atom": 9.3, "centre_eV": -3.09, "lower_mark_eV": -4.9, "upper_mark_eV": -1.2}, "Sn 5s": {"electrons_per_atom": 1.4, "centre_eV": -8.06, "lower_mark_eV": -9.5, "upper_mark_eV": -1.8}, "Sn 5p": {"electrons_per_atom": 2.6, "centre_eV": -4.08, "lower_mark_eV": -6.0, "upper_mark_eV": -0.8}}, "states_at_the_fermi_level_per_eV_per_atom": 0.74, "mean_states_per_eV_per_atom_in_ranges_from_the_fermi_level": {"−1.5 to 0 eV": 1.0, "−0.3 to 0 eV": 0.77, "0 to 0.3 eV": 0.69, "0 to 1.5 eV": 0.63}, "shares_at_the_fermi_level_percent": {"V 3d": 43, "Pd 4d": 39, "Sn 5p": 4, "Sn 5s": 1, "the rest": 13}, "states_at_the_fermi_level_per_eV_per_atom_of_its_element": {"V 3d": 1.75, "Pd 4d": 0.4, "Sn 5s": 0.11, "Sn 5p": 0.33}}, "structure": {"cell": {"a": 14.097, "b": 3.968, "c": 6.161, "beta": 104.42}, "sites": [["V", "4i", 0.2751, 0, 0.3551], ["Pd", "4i", 0.0979, 0, 0.4632], ["Pd", "4i", 0.182, 0, 0.9176], ["Pd", "4i", 0.3525, 0, 0.7948], ["Pd", "4i", 0.4541, 0, 0.2696], ["Sn", "2a", 0, 0, 0]], "relaxed_in": "r²SCAN", "starting_structure": "a calculated one from the Alexandria database"}, "ground_state": {"method": "r²SCAN", "program": "our DFT code", "energy_above_hull_meV_per_atom": 41, "magnetic_order": "antiferromagnetic"}, "notes_on_the_results": {"notes": ["Within 1.5 eV of the Fermi level the density of states, per eV and atom and averaged over about 0.1 eV, is highest (1.36) at the lower end of that range. Within 1.5 eV of the Fermi level it is lowest (0.57) at +1.25 eV."]}, "run_times": {"this_property": ["Our DFT code, r²SCAN single point with density of states (22 atoms, 180 k-points, 1,100-point k-mesh for the density of states, spin-polarised): 5.3 min on 16 vCPUs (AMD EPYC)."]}}